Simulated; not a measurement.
{"formula": "Pd4In3Al", "space_group": "P4/mmm", "property": "relaxed structure and formation energy", "method": {"name": "r²SCAN", "program": "dft", "known_error": "On alloys and other crystals with few anions or none in our tests, it missed measured formation enthalpies by 0.05 eV per atom and volumes by 1.5% on average. Its competing phases and elements may have used any of our builds. Put on one zero, their energies agreed within 0.13 meV per atom in nine of ten, but about one magnetic run in fifty ended in another state."}, "notes": ["A learned potential took the relaxation's first steps, and DFT finished it. No distortion of lower symmetry was looked for, except any that an order of spins or orbitals brings, so the crystal may be unstable against one.", "The hull is built from a list of measured and predicted phases of these elements, in the same method. Most of those were relaxed by a learned potential and then loosely by DFT, which in a few left the potential's cell as it was.", "In our tests the cohesive energies of 22 transition metals missed by 0.4 eV per atom on average, and a compound carries its elements' errors in proportion.", "The states at the Fermi level are averaged over about 0.1 eV.", "A label such as Pd1 counts that element's sites, in the structure's order.", "The formation energy is relative to fcc Pd (ferromagnetic in r²SCAN, unlike the real metal; the moments lower that metal by about 10 meV per Pd atom), tetragonal In and fcc Al.", "Our list of phases has no other structure of this formula, so none was compared."], "structure": {"cell": {"a": 3.144, "c": 13.467}, "sites": [["Pd", "2g", 0, 0, 0.1286], ["Pd", "2g", 0, 0, 0.3935], ["In", "1c", 0.5, 0.5, 0], ["In", "2h", 0.5, 0.5, 0.2591], ["Al", "1d", 0.5, 0.5, 0.5]], "relaxed_in": "r²SCAN", "before_relaxation": {"source": "a calculated one from the Alexandria database", "space_group": "P4/mmm", "cell": {"a": 3.183, "c": 13.509}, "sites": [["Pd", "2g", 0, 0, 0.1288], ["Pd", "2g", 0, 0, 0.3936], ["In", "1c", 0.5, 0.5, 0], ["In", "2h", 0.5, 0.5, 0.2591], ["Al", "1d", 0.5, 0.5, 0.5]]}}, "values": {"formation_energy_eV_per_atom": -0.638, "energy_above_hull_meV_per_atom": 23, "cohesive_energy_eV_per_atom": 4.04, "band_gap_eV": 0.0, "states_at_fermi_level_per_eV_per_atom": 0.31, "unenhanced_sommerfeld_coefficient_mJ_per_K2_per_mol_of_atoms": 0.72, "density_g_per_cm3": 9.94, "volume_Å3_per_atom": 16.64, "magnetic_order": "none", "dimensions_of_bonding": 3, "is_polar": false, "nearest_neighbours_Å": {"Pd–Al": 2.65, "Pd–In": 2.82}, "neighbours": {"Pd1": "8 In (4 at 2.82 and 4 at 2.83 Å) and 4 Pd at 3.14 Å", "Pd2": "4 Al at 2.65 Å, 4 In at 2.87 Å and 5 Pd (1 at 2.87 and 4 at 3.14 Å)", "In1": "8 Pd at 2.82 Å and 4 In at 3.14 Å", "In2": "8 Pd (4 at 2.83 and 4 at 2.87 Å), 4 In at 3.14 Å and 1 Al at 3.24 Å", "Al": "8 Pd at 2.65 Å, 4 Al at 3.14 Å and 2 In at 3.24 Å"}, "lowest_mixture_of_other_formulas": [{"formula": "Pd13In9", "space_group": "P-3m1", "share_of_atoms": 0.393, "formation_energy_eV_per_atom": -0.588, "structure_is_by_analogy": true}, {"formula": "Pd2In3", "space_group": "P-3m1", "share_of_atoms": 0.357, "formation_energy_eV_per_atom": -0.556, "structure_is_from": "the Materials Project"}, {"formula": "PdAl", "space_group": "P2_13", "share_of_atoms": 0.25, "formation_energy_eV_per_atom": -0.926, "structure_is_from": "the Materials Project"}], "energy_above_that_mixture_meV_per_atom": 23}, "notes_on_the_results": {"notes": ["The relaxed crystal is itself among the listed phases, one from Alexandria.", "No lower state came from starting with parallel spins."]}, "run_times": {"relaxation_and_ground_state": ["The learned potential PET-MAD, first guess at the structure, which DFT may not use (8 atoms): 10 s on 4 vCPUs (Intel Xeon).", "r²SCAN single point, 5 runs (8 atoms): from 9 s (256 k-points, light settings) to 19 s (676 k-points) on 4 vCPUs (AMD EPYC), summing to 67 s.", "r²SCAN relaxation (8 atoms, 288 k-points, 4 steps): 12 s on 4 vCPUs (AMD EPYC).", "r²SCAN relaxation (8 atoms, 676 k-points, 7 steps): 13 s on 16 vCPUs (AMD EPYC).", "r²SCAN single point with band energies (8 atoms, 324 k-points, bands at 175 k-points): 16 s on 4 vCPUs (AMD EPYC).", "Together these used 10 vCPU-minutes."]}}